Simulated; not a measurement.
{"formula": "YbMnO4", "space_group": "I4_1/amd", "property": "Bader charges", "method": {"name": "r²SCAN+U (U = 1.7 eV on Mn), with Bader's analysis of the density", "program": "our DFT code", "known_error": "In our tests on over 100 crystals, our DFT code's and VASP's mean charges of an element differed by 0.01 e in the median, and by about 0.3 e at most, in perchlorates, where our DFT code's match a calculation with all the electrons."}, "notes": ["A Bader charge is not an oxidation state: in a salt it's usually smaller, and in an alloy it also counts how the atoms share the space.", "Our own script averages the atoms' charges, and gives any maximum of the density on a bond between two like atoms of a non-metal or metalloid to those atoms.", "Electrons between the atoms, as in an electride, count as an atom's unless the density has a maximum there.", "The values leave out spin–orbit coupling.", "The remaining notes are on the crystal's structure and ground state.", "r²SCAN binds trivalent Yb too weakly, by about 0.6 eV for each Yb atom beyond its usual error, and divalent YbCl₂ by 0.4, in our tests against measurement. It also puts Yb's filled 4f levels too high, which narrows the gap of a compound of divalent Yb or closes it.", "r²SCAN+U can choose the wrong magnetic order, or give one to a crystal that really has none."], "caution": "The crystal's structure or ground state is in some doubt; see the notes after the results.", "structure": {"origin_choice": 2, "cell": {"a": 7.02, "c": 6.159}, "sites": [["Yb", "4a", 0, 0.75, 0.125], ["Mn", "4b", 0, 0.25, 0.375], ["O", "16h", 0, 0.0663, 0.1992]], "relaxed_in": "r²SCAN+U (U = 1.7 eV on Mn)", "starting_structure": "a guess, made by putting other elements into another crystal's structure, and relaxing or resizing it with learned potentials"}, "values": {"mean_charges_e": {"Yb": 2.23, "Mn": 2.01, "O": -1.06}, "mean_basin_volumes_Å3": {"Yb": 11.7, "Mn": 7.6, "O": 14.1}}, "ground_state": {"method": "r²SCAN+U", "program": "our DFT code", "energy_above_hull_meV_per_atom": 182, "magnetic_order": "ferrimagnetic", "kind_of_order_is_decided_in_this_method": false}, "notes_on_the_results": {"notes": ["The remaining notes are on the crystal's structure and ground state.", "The magnetic order is undecided, since the lowest states are too close to rank with confidence.", "The crystal comes out as a metal with its U, which suits insulators: a U favours moments, and an order of charges or orbitals that would open a gap can be missed.", "Spin–orbit coupling takes the ground state's density of states at the Fermi level from 0.26 to 1.51 per eV per atom. So large a change may come from a sharp peak, and is then unreliable."]}, "run_times": {"this_property": ["Our DFT code, r²SCAN+U single point with Bader charges (12 atoms, 576 k-points, spin-polarised): 25 s on 16 vCPUs (AMD EPYC)."]}}